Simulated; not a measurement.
{"property": "XPS core-level shifts at a defect", "host": "4H-SiC", "formula": "SiC", "space_group": "P6_3mc", "defect": "F on a site of C next to an interstitial O", "symbol": "F_C–O_i(+1)", "charge": 1, "series": ["Core-level shifts of O in 4H-SiC", "Core-level shifts of F in 4H-SiC", "Core-level shifts of the host's atoms around a guest on a site of C next to an interstitial O in 4H-SiC"], "method": "Every value is calculated by DFT, and not measured, in the plane-wave PAW program VASP 6.6.1. The cell has 160 sites, on a lattice from r²SCAN in our DFT code, with one mean-value k-point, a cutoff of 410 eV and the PAW files C, F, O and Si_GW. The start is the lowest state of this charge in an earlier search of many sites, shapes and spins, in r²SCAN and HSE06. Its relaxation is in the meta-GGA r²SCAN, as a closed shell. That state's bonds, charges and core levels are used to choose at most three atoms, within 5.5 Å of the defect. On that structure, r²SCAN, the screened hybrid HSE06 and the GGA PBEsol give each one's binding energy as the difference of two total energies (ΔSCF), without and with a whole core hole. Its electron leaves the cell, the valence electrons relax, and the atoms and the other core electrons are held. The hole has no spin, and there is no spin–orbit coupling. Such an energy holds a constant of the PAW file, so only its shift is given, from a reference in the same supercell. Our own code aligns each cell with the perfect one by its far atoms' core levels, and takes out the potential of a charged defect's images, as Kumagai and Oba's point charges (Phys. Rev. B 89, 195205) in the crystal's calculated static permittivity. Bader charges are from critic2, with the smooth valence density summed in the whole density's basins, so they can differ from all-electron ones. The warm-ups start from neutral atoms' density, which in a charged cell draws a harmless warning from VASP's mixer (BRMIX).", "definitions": "A positive shift is to a higher binding energy. It's that between two peaks of one sample, with one Fermi level, in the limit of few defects. A defect that moves the Fermi level also moves all the peaks together, which isn't counted. A charged defect's own potential is counted, with no screening by free carriers or by a nearby defect of the other sign. The initial-state part is from the Kohn–Sham core level in the ground state, and the screening part is the rest, which is negative where the electrons screen the hole better than at the reference. The final state is the one that an SCF with a closed shell reached, and there are no satellites, widths or intensities. Few atoms lie beside a dilute defect, so a shift doesn't show that its peak could be seen. A small v is a vacancy.", "lab_check": "This method missed its lab check, whose mark was a mean miss of 25%. On 36 shifts of a host's atom with one or two known bonds changed, r²SCAN's mean miss was 0.63 eV, or 56% of the measured shifts' mean size (59% in HSE06 and 52% in PBEsol). Of the 34 that were measured at 0.3 eV or more, it gave 33 the right sign and 1 almost no shift, but it gave the smaller shift of Si–H in silicon the wrong sign. All are lines of O, C, Si, Ge or As, so no metal's line was checked, and none was measured at a lone defect in a bulk crystal. They are of the same bond at a surface, at an interface or in a film, where its strain, screening and charge differ. Our shift was too large in 13 of the 14 where our defect was charged (mostly O–H), and too small in 15 of the 22 where it was neutral. On 6 shifts between two forms of a guest, mostly in heavily doped or implanted samples, r²SCAN's mean miss was 2.55 eV (89%), with every sign right. Most of that miss is from two shifts in SiO₂ between forms of opposite charge, which it made about 2.5 times too large.", "known_error": "In our tests in r²SCAN, a cell about twice as large moved 35 shifts at 16 charged defects by a mean 0.02 eV (1.5% of their mean size) and at most 0.08, and 12 shifts at 6 neutral ones by a mean 0.04 eV (6%) and at most 0.15, at a deep defect in silicon. A cutoff of 600 eV with harder PAW files for the light elements moved 20 shifts by a mean 0.01 eV (0.7%). Like atoms' core levels in the perfect cells differ by up to 0.04 eV, and mostly by under 0.01, so a shift of under 0.1 eV means little. Searching 61 defects again, with three times the random moves, found a lower state at 7 of their 183 stable charges (4%).", "notes": ["In our tests on a few gas molecules, the frozen core of this PAW file for Si made Si 2p shifts about 10% larger than all-electron ΔSCF's in PySCF with bonds to F or Cl, and about 20% with bonds to O."], "lines": [{"line": "O 1s", "atom": "O1", "which": "the defect's own O", "neighbours_in_r²SCAN": "2 Si at 1.64 Å and 1 F at 2.07 Å", "Bader_charge_in_r²SCAN_e": -1.65, "against": "the line of O_C(+2) in the same crystal", "shift_eV": {"r²SCAN": -2.51, "HSE06": -2.54, "PBEsol": -2.35}, "agreement_between_methods": "The three methods agree on the sign. They span 0.19 eV, or 8% of their mean size.", "parts_in_r²SCAN_eV": {"initial_state": -3.45, "screening": 0.94}, "alignment_and_images_included_in_r²SCAN_eV": -0.3, "reference_sites_in_r²SCAN": [{"neighbours": "4 Si at 2.00 to 2.02 Å", "Bader_charge_e": -1.66}]}, {"line": "F 1s", "atom": "F2", "which": "the defect's own F", "neighbours_in_r²SCAN": "2 Si at 1.74 to 1.76 Å and 1 O at 2.07 Å", "Bader_charge_in_r²SCAN_e": -0.95, "against": "the line of F_C(+1) in the same crystal", "shift_eV": {"r²SCAN": -0.05, "HSE06": -0.06, "PBEsol": -0.04}, "agreement_between_methods": "The three methods agree that it's within 0.1 eV of zero. They span 0.02 eV.", "parts_in_r²SCAN_eV": {"initial_state": -0.38, "screening": 0.33}, "alignment_and_images_included_in_r²SCAN_eV": 0.03, "reference_sites_in_r²SCAN": [{"neighbours": "2 Si at 1.79 to 1.80 Å", "Bader_charge_e": -0.99}]}, {"line": "Si 2p", "atom": "Si5", "which": "the Si whose bonds the defect changes most, or one of several such, which is on or near a site of its own, 1.7 Å from the nearest part of the defect", "neighbours_in_r²SCAN": "1 F at 1.74 Å and 3 C at 1.83 to 1.86 Å", "Bader_charge_in_r²SCAN_e": 2.79, "against": "the line of Si on the same kind of site in the perfect crystal", "shift_eV": {"r²SCAN": 1.62, "HSE06": 1.67, "PBEsol": 1.51}, "shift_from_the_mean_line_of_all_its_sites_eV": {"r²SCAN": 1.64, "HSE06": 1.69, "PBEsol": 1.53}, "agreement_between_methods": "The three methods agree on the sign. They span 0.16 eV, or 10% of their mean size.", "parts_in_r²SCAN_eV": {"initial_state": 1.5, "screening": 0.12}, "alignment_and_images_included_in_r²SCAN_eV": 0.36, "reference_sites_in_r²SCAN": [{"share": 0.5, "neighbours": "4 C at 1.88 to 1.89 Å", "Bader_charge_e": 2.74, "shift_from_the_mean_eV": -0.02}, {"is_this_atom's": true, "share": 0.5, "neighbours": "4 C at 1.89 to 1.90 Å", "Bader_charge_e": 2.73, "shift_from_the_mean_eV": 0.02}]}], "structure_in_r²SCAN": {"shape": "One O lies 0.88 Å from a 4-fold site of C, with 2 Si at 1.64 Å and 1 F at 2.07 Å. One F lies between the sites, with 2 Si at 1.74 to 1.76 Å and 1 O at 2.07 Å. Those two atoms are 2.07 Å apart. The site of C that holds O is of kind 2 of 2, which has 4 Si at 1.89 Å in the perfect crystal.", "largest_force_eV_per_Å": 0.02, "triplet_above_the_closed_shell_at_this_structure_and_k_point_eV": 2.86, "nearest_and_most_shifted_atoms": {"columns": "atom, x, y and z (Å from the defect's middle), Bader charge (e), and initial-state shift (eV; C 1s, F 1s, O 1s and Si 2p) from its own site in the perfect crystal, or for one of the defect's own atoms from its reference", "rows": ["O1 -0.723 0.408 0.619 -1.65 -3.45", "F2 0.723 -0.408 -0.619 -0.95 -0.38", "Si3 -1.827 -0.780 0.840 +2.86 +0.66", "Si4 -0.236 1.957 0.839 +2.85 +0.67", "Si5 1.681 -0.970 0.725 +2.79 +1.50", "Si6 -0.031 0.015 -2.148 +2.81 +1.50", "C7 1.483 0.977 -2.518 -2.73 +0.32", "C8 -0.107 -1.776 -2.516 -2.73 +0.34", "C9 1.470 -2.672 0.083 -2.73 +0.36", "C10 3.061 0.056 0.088 -2.73 +0.37", "C11 -1.709 -0.850 2.688 -2.74 +0.12", "C12 -0.120 1.897 2.688 -2.74 +0.12", "Si13 3.006 0.063 -1.824 +2.74 +0.45", "C14 -1.703 2.792 0.097 -2.75 +0.13", "C15 -3.286 0.075 0.096 -2.74 +0.15", "Si16 1.445 -2.640 -1.828 +2.74 +0.46", "C17 -1.620 -2.511 0.092 -2.71 +0.68", "C18 1.369 2.647 0.093 -2.71 +0.69", "C19 1.408 -0.813 2.559 -2.70 +0.82", "C20 -1.620 0.929 -2.385 -2.71 +0.83"]}, "references": {"F_C(+1)": "One F lies 0.86 Å from a 4-fold site of C, with 2 Si at 1.79 to 1.80 Å. The site of C that holds F is of kind 2 of 2, which has 4 Si at 1.89 Å in the perfect crystal.", "O_C(+2)": "One O lies on a 4-fold site of C, with 4 Si at 2.00 to 2.02 Å. The site of C that holds O is of kind 1 of 2, which has 4 Si at 1.88 to 1.90 Å in the perfect crystal."}, "primitive_cell_Å": ["3.0779 0.0000 0.0000", "-1.5390 2.6655 0.0000", "0.0000 0.0000 10.0772"], "supercell_matrix": [[0, 4, 0], [2, -1, -1], [-5, -2, 0]], "nearest_image_Å": 12.3}, "run_times": ["r²SCAN relaxation in VASP, with core levels and a triplet's single point, 3 runs (160 to 161 atoms): 383 to 726 s each on 16 vCPUs (AMD EPYC, Intel Xeon).", "r²SCAN relaxation of the perfect cell in VASP, with core levels and Bader charges (160 atoms): 369 s on 16 vCPUs (AMD EPYC).", "r²SCAN single point in VASP, and its Bader charges in critic2, 4 runs (160 to 161 atoms): 179 to 310 s each on 16 vCPUs (AMD EPYC).", "r²SCAN single points without a core hole and with each, in VASP, from a semilocal warm-up, 5 runs (160 to 161 atoms): 379 to 752 s each on 16 vCPUs (AMD EPYC).", "HSE06 single point without a core hole, in VASP, from a semilocal warm-up, 4 runs (160 to 161 atoms): 336 to 713 s each on 16 vCPUs (AMD EPYC, Intel Xeon).", "HSE06 single point with a core hole, in VASP, from a semilocal warm-up, 9 runs (160 to 161 atoms): 397 to 843 s each on 16 vCPUs (AMD EPYC).", "PBEsol single points without a core hole and with each, in VASP, from a semilocal warm-up, 5 runs (160 to 161 atoms): 113 to 437 s each on 16 vCPUs (AMD EPYC).", "PBEsol single point without a core hole, in VASP, from a semilocal warm-up (160 atoms): 72 s on 16 vCPUs (AMD EPYC)."]}